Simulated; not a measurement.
{"formula": "La4MgFe", "space_group": "Immm", "property": "magnetic ground state among collinear orders", "method": {"name": "r²SCAN", "program": "dft", "known_error": "On metals of V to Ni other than oxides and halides in our tests, it told rightly whether a magnet has a net moment or is an antiferromagnet in 82 of 96, made strong magnets' net moments 14% too large on average, and gave moments to 13 of 22 that have no magnetic order. Its competing phases and elements may have used any of our builds. Put on one zero, their energies agreed within 0.13 meV per atom in nine of ten, but about one magnetic run in fifty ended in another state."}, "notes": ["The moments are spins alone, and a site's is that within a sphere whose radius is about 0.4 of its atom's shortest bond.", "A label such as La1 counts that element's sites, in the structure's order.", "Moments that are too large can reverse the polarisation's sign, as they do in iron.", "r²SCAN puts the magnetic metals Cr, Fe and Co too low in energy beside many of their compounds, so one that has been made can seem unstable, most of all where that element is among its competing phases.", "In our tests r²SCAN made most magnetic metals' net moments too large, a few by over half. A weak moment can be several times too large, and even a large one may not be real."], "caution": "Some of these results are doubtful; see the notes after them.", "values": {"magnetic_order": "ferromagnetic", "kind_of_order_is_decided_in_this_method": true, "net_moment_μB_per_formula_unit": 0.77, "magnetisation_T": 0.047, "site_moments_μB": {"La1": -0.13, "La2": -0.19, "La3": -0.16, "Fe": 2.28}, "spin_polarisation_at_fermi_level_percent": -5, "list_of_orders": [{"order": "parallel spins", "energy_meV_per_magnetic_atom": 0}, {"order": "spins opposed in none of the Fe–Fe pairs at 2.35 Å, none at 3.82 Å, none at 7.53 Å and all at 8.98 Å", "energy_meV_per_magnetic_atom": 4.8}, {"order": "spins opposed in none of the Fe–Fe pairs at 2.35 Å, none at 3.82 Å, all at 7.53 Å and half at 8.98 Å", "energy_meV_per_magnetic_atom": 16.8}, {"order": "spins opposed in none of the Fe–Fe pairs at 2.35 Å, all at 3.82 Å, all at 7.53 Å and half at 8.98 Å", "energy_meV_per_magnetic_atom": 35}, {"order": "spins opposed in all of the Fe–Fe pairs at 2.35 Å, all at 3.82 Å, none at 7.53 Å and all at 8.98 Å", "energy_meV_per_magnetic_atom": 211}]}, "structure": {"cell": {"a": 6.172, "b": 7.529, "c": 16.237}, "sites": [["La", "4g", 0, 0.2782, 0], ["La", "4i", 0, 0, 0.1829], ["La", "8l", 0, 0.239, 0.3834], ["Mg", "4j", 0.5, 0, 0.3057], ["Fe", "4e", 0.3096, 0, 0]], "relaxed_in": "r²SCAN", "starting_structure": "a calculated one from the Alexandria database"}, "ground_state": {"method": "r²SCAN", "program": "dft", "energy_above_hull_meV_per_atom": 109}, "notes_on_the_results": {"notes": ["By their coarse meshes of k-points, the list's energies can be several meV off.", "The polarisation is averaged over about 0.1 eV, and is negative since it favours the minority spin.", "The crystal's relaxation moved far from the starting structure.", "The crystal's relaxation began in space group C2/m with 12 atoms in the primitive cell, and ended within 0.03 Å of the higher symmetry of space group Immm.", "Another structure of this formula, one built by analogy with a form of La₄MgCo, in space group F-43m, lies 7 meV per atom below the crystal.", "This is the lowest state found from 25 collinear starts. The list's distances and energies, per Fe, are from rougher runs with fewer k-points, on one structure close to the final one. With the two compared states relaxed and with the full k-points, the best other state lies 5.6 meV per Fe higher. The list leaves out further states, from +229 up."]}}